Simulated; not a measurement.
{"formula": "BP", "space_group": "P6_3mc", "property": "vacancy", "of": {"defect": "P vacancy", "charge": 0}, "method": {"name": "r²SCAN supercell, relaxed in a fixed cell", "program": "our DFT code", "known_error": "In 25 pure metals the vacancy's energy was 0.3 eV from the measured one on average and up to 1.1 eV off, and five vacancies other than O's in compounds with a gap were 0.2 to 1.1 eV too low; no alloy or metallic compound was checked, and of magnetic compounds only two oxides, whose O vacancies were 0.3 and 0.9 eV too high."}, "notes": ["It is in a supercell of 64 atoms that repeats every 10.0 Å.", "In the compound the chemical potential of P is at most its element's, and wherever it is lower, the vacancy costs less by as much.", "Only the neutral defect was calculated, though in a crystal with a gap a charged one may cost less.", "The remaining notes are on the crystal's structure and ground state.", "A real form can lie above another if it is made at high pressure or temperature. DFT can also misrank two forms, as r²SCAN puts rutile above anatase, and hcp Co above bcc.", "The gap in r²SCAN is typically 20 to 30% too narrow, by our tests."], "caution": "Some of these results are doubtful; see the notes after them.", "values": {"formation_energy_with_its_atom_put_in_its_element_eV": 5.96, "the_same_with_no_atom_moved_eV": 6.34, "element_as": "black P (space group Cmce; measured enthalpies usually start from red P or else from white P, which lies higher)", "change_of_net_moment_muB": 1.0, "is_lower_by_another_search": true}, "structure": {"cell": {"a": 3.191, "c": 5.295}, "sites": [["B", "2b", "1/3", "2/3", 0], ["P", "2b", "1/3", "2/3", 0.3742]], "relaxed_in": "r²SCAN", "starting_structure": "a calculated one from the Materials Project"}, "ground_state": {"method": "r²SCAN", "program": "our DFT code", "energy_above_hull_meV_per_atom": 14, "magnetic_order": "none"}, "notes_on_the_results": {"notes": ["Relaxing moves the nearest atoms: 4 B by 0.12 Å outwards on average.", "The crystal's gap in r²SCAN is 1.20 eV, and the vacancy leaves 1.0 electrons in it, about 0.4 eV above the valence band, and 2.0 empty states in it, about 0.8 eV above the valence band.", "A learned potential (PET-OMat) gave DFT its first guess, and found no other low minimum by pushing the atoms around this vacancy.", "Our separate study of its charges, by VASP in the same functional, gave the neutral vacancy 5.54 eV against its element. So a lower form may have been missed here, though that study's supercell and single k-point may account for a few tenths of an eV.", "The remaining notes are on the crystal's structure and ground state.", "The crystal lies 14 meV per atom above another structure of this formula, a measured one (COD 9008835) in space group F-43m."]}, "run_times": {"this_property": ["The learned potential PET-OMat, relaxations of a supercell with a vacancy (63 atoms, 1 defect position): 34 s on 16 vCPUs (AMD EPYC).", "Our DFT code, r²SCAN relaxation in a fixed cell, 3 runs (2×2×2 k-mesh): from 7 s (64 atoms, 4 steps) to 24 s (63 atoms, spin-polarised, 5 steps) on 16 vCPUs, summing to 47 s.", "Our DFT code, r²SCAN single point, 4 runs (63 atoms, spin-polarised): from 17 s to 28 s (both of those: 2×2×2 k-mesh) on 16 vCPUs (Intel Xeon), summing to 91 s.", "Our DFT code, r²SCAN single point, 2 runs (4 atoms): 3 s (128 k-points) and 7 s (432 k-points) on 4 vCPUs (Intel Xeon).", "Together these used 47 vCPU-minutes.", "Its runs, timed or not, include those on the perfect crystal, but not any shared ones behind its element's energy."]}}